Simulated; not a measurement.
{"formula": "YbNi4Tl", "space_group": "F-43m", "property": "Bader charges", "method": {"name": "r²SCAN, with Bader's analysis of the density", "program": "our DFT code", "known_error": "In our tests on over 100 crystals, our DFT code's and VASP's mean charges of an element differed by 0.01 e in the median, and by about 0.3 e at most, in perchlorates, where our DFT code's match a calculation with all the electrons."}, "notes": ["A Bader charge is not an oxidation state: in a salt it's usually smaller, and in an alloy it also counts how the atoms share the space.", "Our own script averages the atoms' charges, and gives any maximum of the density on a bond between two like atoms of a non-metal or metalloid to those atoms.", "Electrons between the atoms, as in an electride, count as an atom's unless the density has a maximum there.", "The values leave out spin–orbit coupling.", "The remaining notes are on the crystal's structure and ground state.", "r²SCAN binds trivalent Yb too weakly, by about 0.6 eV for each Yb atom beyond its usual error, and divalent YbCl₂ by 0.4, in our tests against measurement. It also puts Yb's filled 4f levels too high, which narrows the gap of a compound of divalent Yb or closes it."], "caution": "The crystal's structure or ground state is in some doubt; see the notes after the results.", "structure": {"cell": {"a": 6.99}, "sites": [["Yb", "4a", 0, 0, 0], ["Ni", "16e", 0.6243, 0.6243, 0.6243], ["Tl", "4c", 0.25, 0.25, 0.25]], "relaxed_in": "r²SCAN", "starting_structure": "a calculated one from the Alexandria database"}, "values": {"mean_charges_e": {"Yb": 1.36, "Ni": -0.32, "Tl": -0.07}, "mean_basin_volumes_Å3": {"Yb": 13.7, "Ni": 13.0, "Tl": 19.6}}, "ground_state": {"method": "r²SCAN", "program": "our DFT code", "energy_above_hull_meV_per_atom": 24, "magnetic_order": "ferromagnetic", "kind_of_order_is_decided_in_this_method": false}, "notes_on_the_results": {"notes": ["The remaining notes are on the crystal's structure and ground state.", "The magnetic order is undecided, since the lowest states are too close to rank with confidence. DFT often gives a metal weak moments that the real one lacks, so this one's may not be real.", "Spin–orbit coupling takes the ground state's density of states at the Fermi level from 0.81 to 1.37 per eV per atom. So large a change may come from a sharp peak, and is then unreliable."]}, "run_times": {"this_property": ["Our DFT code, r²SCAN single point with Bader charges (6 atoms, 1,024 k-points, spin-polarised): 2.0 min on 4 vCPUs (Intel Xeon)."]}}